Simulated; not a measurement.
{"series": "X• + H₂O → X–OH + H (X is the site's own atom), at the dangling bond that H123 leaves in a stack of SiO₂ on Si(110), and in stacks of the same bonding, by the channel's share of Ge", "what_changes": "the channel's share of Ge", "about": "These values are gathered from the members' own records, and the series may have further members that aren't given here. A pair of members is compared in the methods that have both. The methods disagree on it if two put it in opposite orders, each by more than any stated margin, and it's otherwise too close to tell if one is within that margin. Signs are counted likewise. A percentage is null where the mean size is within the margin. Agreement between methods doesn't show that they're right.", "quantities": [{"quantity": "the barrier from the start, in eV", "methods_and_checks": ["Plane-wave PAW DFT, with waves that fade out about a cutoff of 510 eV and end at 561, the one k-point (¼, ¼, ¼) and 0.01 eV of Gaussian smearing. A learned potential proposed each route, and r²SCAN and HSE06 each relaxed its ends and its elastic band, unless a member's note says otherwise. The other hybrids are single points on HSE06's path, and the other functionals on r²SCAN's. Each member has its own lowest route, so the partner atoms can differ, as well as what the series changes. A route has a start and an end. Each is this route's own local minimum, with the reactants or the products side by side, and their lowest form can lie well under it. A site alone was relaxed once from the clean stack's structure, with no search for lower forms. Against 10 measured activation energies of H₂'s reaction with dangling bonds and of the H's loss, with zero-point terms, HSE06 was 0.35 eV off on average (16% of their size). That missed our marks, but beat predicting no change between like cases. The others' mean misses were: HISS 0.36 eV (17%), r²SCAN 0.39 eV (18%). At the Si and Ge of a channel, its barriers counted from H₂ in the gas were on average 0.33 eV too low (21%), and its energies to free an H atom 0.48 eV too high (18%). Some of the measured barriers count from H₂ dissolved in the oxide, which could move that first error by 0.1 eV (6%) either way. Those are all in Si, SiGe, SiC or SiO₂, and no other material's, passivant's or step's energy was checked."], "members": [{"member": "0%: a dangling bond on Si, backed by two O and one Si, with Si", "note": "In HSE06 and r²SCAN the H that is given off ends bonded to Si113, and not as a free atom. In HSE06 and r²SCAN the program warned that an end may lie above its minimum, which would make the barrier from it too low. In HSE06 the path passes a well of at least 0.47 eV, so it is more than one step, and only one of its tops was climbed. In HSE06 the path dips at least 0.41 eV under its start on that side of the top, so the barrier from that dip is higher. In r²SCAN the path passes a well of at least 0.43 eV, so it is more than one step, and only one of its tops was climbed. In r²SCAN the path dips at least 0.34 eV under its start on that side of the top, so the barrier from that dip is higher.", "HSE06": 0.53, "HISS": 0.64, "LC-ωPBE": 0.63, "r²SCAN": 0.44, "r²SCAN+rVV10": 0.44, "RPBE": 0.5}, {"member": "25%: a dangling bond on Si, backed by two O and one Si, with Si₀.₇₅Ge₀.₂₅", "note": "In HSE06 and r²SCAN the H that is given off ends bonded to Si113, and not as a free atom. In HSE06 and r²SCAN the program warned that an end may lie above its minimum, which would make the barrier from it too low. In HSE06 the path passes a well of at least 0.40 eV, so it is more than one step, and only one of its tops was climbed. In HSE06 the path dips at least 0.34 eV under its start on that side of the top, so the barrier from that dip is higher. In r²SCAN the path passes a well of at least 0.34 eV, so it is more than one step, and only one of its tops was climbed. In r²SCAN the path dips at least 0.23 eV under its start on that side of the top, so the barrier from that dip is higher.", "HSE06": 0.48, "HISS": 0.59, "LC-ωPBE": 0.59, "r²SCAN": 0.4, "r²SCAN+rVV10": 0.4, "RPBE": 0.46}], "agreement": {"margin": 0.05, "all methods": {"on_each_member's_sign": {"agree": 2, "disagree": 0}, "on_each_pair's_order": {"agree": 0, "disagree": 0, "too_close_to_tell": 1}}, "HISS against HSE06": {"on_each_member's_sign": {"agree": 2, "disagree": 0}, "on_each_pair's_order": {"agree": 0, "disagree": 0, "too_close_to_tell": 1}, "mean_difference": 0.11, "mean_absolute_difference_as_percent_of_the_mean_size": 21.8, "mean_absolute_difference_in_changes_between_members_as_percent_of_their_mean_size": 0.0}, "LC-ωPBE against HSE06": {"on_each_member's_sign": {"agree": 2, "disagree": 0}, "on_each_pair's_order": {"agree": 0, "disagree": 0, "too_close_to_tell": 1}, "mean_difference": 0.105, "mean_absolute_difference_as_percent_of_the_mean_size": 20.8, "mean_absolute_difference_in_changes_between_members_as_percent_of_their_mean_size": 20.0}, "r²SCAN against HSE06": {"on_each_member's_sign": {"agree": 2, "disagree": 0}, "on_each_pair's_order": {"agree": 0, "disagree": 0, "too_close_to_tell": 1}, "mean_difference": -0.085, "mean_absolute_difference_as_percent_of_the_mean_size": 16.8, "mean_absolute_difference_in_changes_between_members_as_percent_of_their_mean_size": 20.0}, "r²SCAN+rVV10 against HSE06": {"on_each_member's_sign": {"agree": 2, "disagree": 0}, "on_each_pair's_order": {"agree": 0, "disagree": 0, "too_close_to_tell": 1}, "mean_difference": -0.085, "mean_absolute_difference_as_percent_of_the_mean_size": 16.8, "mean_absolute_difference_in_changes_between_members_as_percent_of_their_mean_size": 20.0}, "RPBE against HSE06": {"on_each_member's_sign": {"agree": 2, "disagree": 0}, "on_each_pair's_order": {"agree": 0, "disagree": 0, "too_close_to_tell": 1}, "mean_difference": -0.025, "mean_absolute_difference_as_percent_of_the_mean_size": 5.0, "mean_absolute_difference_in_changes_between_members_as_percent_of_their_mean_size": 20.0}}}, {"quantity": "the reverse barrier, in eV", "methods_and_checks": ["Plane-wave PAW DFT, with waves that fade out about a cutoff of 510 eV and end at 561, the one k-point (¼, ¼, ¼) and 0.01 eV of Gaussian smearing. A learned potential proposed each route, and r²SCAN and HSE06 each relaxed its ends and its elastic band, unless a member's note says otherwise. The other hybrids are single points on HSE06's path, and the other functionals on r²SCAN's. Each member has its own lowest route, so the partner atoms can differ, as well as what the series changes. A route has a start and an end. Each is this route's own local minimum, with the reactants or the products side by side, and their lowest form can lie well under it. A site alone was relaxed once from the clean stack's structure, with no search for lower forms. Against 10 measured activation energies of H₂'s reaction with dangling bonds and of the H's loss, with zero-point terms, HSE06 was 0.35 eV off on average (16% of their size). That missed our marks, but beat predicting no change between like cases. The others' mean misses were: HISS 0.36 eV (17%), r²SCAN 0.39 eV (18%). At the Si and Ge of a channel, its barriers counted from H₂ in the gas were on average 0.33 eV too low (21%), and its energies to free an H atom 0.48 eV too high (18%). Some of the measured barriers count from H₂ dissolved in the oxide, which could move that first error by 0.1 eV (6%) either way. Those are all in Si, SiGe, SiC or SiO₂, and no other material's, passivant's or step's energy was checked."], "members": [{"member": "0%: a dangling bond on Si, backed by two O and one Si, with Si", "note": "In HSE06 and r²SCAN the H that is given off ends bonded to Si113, and not as a free atom. In HSE06 and r²SCAN the program warned that an end may lie above its minimum, which would make the barrier from it too low. In HSE06 the path passes a well of at least 0.47 eV, so it is more than one step, and only one of its tops was climbed. In HSE06 the path dips at least 0.41 eV under its start on that side of the top, so the barrier from that dip is higher. In r²SCAN the path passes a well of at least 0.43 eV, so it is more than one step, and only one of its tops was climbed. In r²SCAN the path dips at least 0.34 eV under its start on that side of the top, so the barrier from that dip is higher.", "HSE06": 1.06, "HISS": 1.16, "LC-ωPBE": 1.13, "r²SCAN": 1.07, "r²SCAN+rVV10": 1.05, "RPBE": 0.97}, {"member": "25%: a dangling bond on Si, backed by two O and one Si, with Si₀.₇₅Ge₀.₂₅", "note": "In HSE06 and r²SCAN the H that is given off ends bonded to Si113, and not as a free atom. In HSE06 and r²SCAN the program warned that an end may lie above its minimum, which would make the barrier from it too low. In HSE06 the path passes a well of at least 0.40 eV, so it is more than one step, and only one of its tops was climbed. In HSE06 the path dips at least 0.34 eV under its start on that side of the top, so the barrier from that dip is higher. In r²SCAN the path passes a well of at least 0.34 eV, so it is more than one step, and only one of its tops was climbed. In r²SCAN the path dips at least 0.23 eV under its start on that side of the top, so the barrier from that dip is higher.", "HSE06": 1.06, "HISS": 1.17, "LC-ωPBE": 1.13, "r²SCAN": 1.07, "r²SCAN+rVV10": 1.06, "RPBE": 0.99}], "agreement": {"margin": 0.05, "all methods": {"on_each_member's_sign": {"agree": 2, "disagree": 0}, "on_each_pair's_order": {"agree": 0, "disagree": 0, "too_close_to_tell": 1}}, "HISS against HSE06": {"on_each_member's_sign": {"agree": 2, "disagree": 0}, "on_each_pair's_order": {"agree": 0, "disagree": 0, "too_close_to_tell": 1}, "mean_difference": 0.105, "mean_absolute_difference_as_percent_of_the_mean_size": 9.9, "mean_absolute_difference_in_changes_between_members_as_percent_of_their_mean_size": null}, "LC-ωPBE against HSE06": {"on_each_member's_sign": {"agree": 2, "disagree": 0}, "on_each_pair's_order": {"agree": 0, "disagree": 0, "too_close_to_tell": 1}, "mean_difference": 0.07, "mean_absolute_difference_as_percent_of_the_mean_size": 6.6, "mean_absolute_difference_in_changes_between_members_as_percent_of_their_mean_size": null}, "r²SCAN against HSE06": {"on_each_member's_sign": {"agree": 2, "disagree": 0}, "on_each_pair's_order": {"agree": 0, "disagree": 0, "too_close_to_tell": 1}, "mean_difference": 0.01, "mean_absolute_difference_as_percent_of_the_mean_size": 0.9, "mean_absolute_difference_in_changes_between_members_as_percent_of_their_mean_size": null}, "r²SCAN+rVV10 against HSE06": {"on_each_member's_sign": {"agree": 2, "disagree": 0}, "on_each_pair's_order": {"agree": 0, "disagree": 0, "too_close_to_tell": 1}, "mean_difference": -0.005, "mean_absolute_difference_as_percent_of_the_mean_size": 0.5, "mean_absolute_difference_in_changes_between_members_as_percent_of_their_mean_size": null}, "RPBE against HSE06": {"on_each_member's_sign": {"agree": 2, "disagree": 0}, "on_each_pair's_order": {"agree": 0, "disagree": 0, "too_close_to_tell": 1}, "mean_difference": -0.08, "mean_absolute_difference_as_percent_of_the_mean_size": 7.5, "mean_absolute_difference_in_changes_between_members_as_percent_of_their_mean_size": null}}}, {"quantity": "the reaction energy, in eV", "methods_and_checks": ["Plane-wave PAW DFT, with waves that fade out about a cutoff of 510 eV and end at 561, the one k-point (¼, ¼, ¼) and 0.01 eV of Gaussian smearing. A learned potential proposed each route, and r²SCAN and HSE06 each relaxed its ends and its elastic band, unless a member's note says otherwise. The other hybrids are single points on HSE06's path, and the other functionals on r²SCAN's. Each member has its own lowest route, so the partner atoms can differ, as well as what the series changes. A route has a start and an end. Each is this route's own local minimum, with the reactants or the products side by side, and their lowest form can lie well under it. A site alone was relaxed once from the clean stack's structure, with no search for lower forms. Against 10 measured activation energies of H₂'s reaction with dangling bonds and of the H's loss, with zero-point terms, HSE06 was 0.35 eV off on average (16% of their size). That missed our marks, but beat predicting no change between like cases. The others' mean misses were: HISS 0.36 eV (17%), r²SCAN 0.39 eV (18%). At the Si and Ge of a channel, its barriers counted from H₂ in the gas were on average 0.33 eV too low (21%), and its energies to free an H atom 0.48 eV too high (18%). Some of the measured barriers count from H₂ dissolved in the oxide, which could move that first error by 0.1 eV (6%) either way. Those are all in Si, SiGe, SiC or SiO₂, and no other material's, passivant's or step's energy was checked."], "members": [{"member": "0%: a dangling bond on Si, backed by two O and one Si, with Si", "note": "In HSE06 and r²SCAN the H that is given off ends bonded to Si113, and not as a free atom. In HSE06 and r²SCAN the program warned that an end may lie above its minimum, which would make the barrier from it too low. In HSE06 the path passes a well of at least 0.47 eV, so it is more than one step, and only one of its tops was climbed. In HSE06 the path dips at least 0.41 eV under its start on that side of the top, so the barrier from that dip is higher. In r²SCAN the path passes a well of at least 0.43 eV, so it is more than one step, and only one of its tops was climbed. In r²SCAN the path dips at least 0.34 eV under its start on that side of the top, so the barrier from that dip is higher.", "HSE06": -0.53, "HISS": -0.52, "LC-ωPBE": -0.5, "r²SCAN": -0.62, "r²SCAN+rVV10": -0.61, "RPBE": -0.47}, {"member": "25%: a dangling bond on Si, backed by two O and one Si, with Si₀.₇₅Ge₀.₂₅", "note": "In HSE06 and r²SCAN the H that is given off ends bonded to Si113, and not as a free atom. In HSE06 and r²SCAN the program warned that an end may lie above its minimum, which would make the barrier from it too low. In HSE06 the path passes a well of at least 0.40 eV, so it is more than one step, and only one of its tops was climbed. In HSE06 the path dips at least 0.34 eV under its start on that side of the top, so the barrier from that dip is higher. In r²SCAN the path passes a well of at least 0.34 eV, so it is more than one step, and only one of its tops was climbed. In r²SCAN the path dips at least 0.23 eV under its start on that side of the top, so the barrier from that dip is higher.", "HSE06": -0.58, "HISS": -0.58, "LC-ωPBE": -0.54, "r²SCAN": -0.67, "r²SCAN+rVV10": -0.65, "RPBE": -0.53}], "agreement": {"margin": 0.05, "all methods": {"on_each_member's_sign": {"agree": 2, "disagree": 0}, "on_each_pair's_order": {"agree": 0, "disagree": 0, "too_close_to_tell": 1}}, "HISS against HSE06": {"on_each_member's_sign": {"agree": 2, "disagree": 0}, "on_each_pair's_order": {"agree": 0, "disagree": 0, "too_close_to_tell": 1}, "mean_difference": 0.005, "mean_absolute_difference_as_percent_of_the_mean_size": 0.9, "mean_absolute_difference_in_changes_between_members_as_percent_of_their_mean_size": null}, "LC-ωPBE against HSE06": {"on_each_member's_sign": {"agree": 2, "disagree": 0}, "on_each_pair's_order": {"agree": 0, "disagree": 0, "too_close_to_tell": 1}, "mean_difference": 0.035, "mean_absolute_difference_as_percent_of_the_mean_size": 6.3, "mean_absolute_difference_in_changes_between_members_as_percent_of_their_mean_size": null}, "r²SCAN against HSE06": {"on_each_member's_sign": {"agree": 2, "disagree": 0}, "on_each_pair's_order": {"agree": 0, "disagree": 0, "too_close_to_tell": 1}, "mean_difference": -0.09, "mean_absolute_difference_as_percent_of_the_mean_size": 16.2, "mean_absolute_difference_in_changes_between_members_as_percent_of_their_mean_size": null}, "r²SCAN+rVV10 against HSE06": {"on_each_member's_sign": {"agree": 2, "disagree": 0}, "on_each_pair's_order": {"agree": 0, "disagree": 0, "too_close_to_tell": 1}, "mean_difference": -0.075, "mean_absolute_difference_as_percent_of_the_mean_size": 13.5, "mean_absolute_difference_in_changes_between_members_as_percent_of_their_mean_size": null}, "RPBE against HSE06": {"on_each_member's_sign": {"agree": 2, "disagree": 0}, "on_each_pair's_order": {"agree": 0, "disagree": 0, "too_close_to_tell": 1}, "mean_difference": 0.055, "mean_absolute_difference_as_percent_of_the_mean_size": 9.9, "mean_absolute_difference_in_changes_between_members_as_percent_of_their_mean_size": null}}}, {"quantity": "the top's height over the separated reactants, with the site neutral, any molecule in the gas and any carrier at the band edge of the material that each member names, in eV", "methods_and_checks": ["Plane-wave PAW DFT, with waves that fade out about a cutoff of 510 eV and end at 561, the one k-point (¼, ¼, ¼) and 0.01 eV of Gaussian smearing. A learned potential proposed each route, and r²SCAN and HSE06 each relaxed its ends and its elastic band, unless a member's note says otherwise. The other hybrids are single points on HSE06's path, and the other functionals on r²SCAN's. Each member has its own lowest route, so the partner atoms can differ, as well as what the series changes. A route has a start and an end. Each is this route's own local minimum, with the reactants or the products side by side, and their lowest form can lie well under it. A site alone was relaxed once from the clean stack's structure, with no search for lower forms. Against 10 measured activation energies of H₂'s reaction with dangling bonds and of the H's loss, with zero-point terms, HSE06 was 0.35 eV off on average (16% of their size). That missed our marks, but beat predicting no change between like cases. The others' mean misses were: HISS 0.36 eV (17%), r²SCAN 0.39 eV (18%). At the Si and Ge of a channel, its barriers counted from H₂ in the gas were on average 0.33 eV too low (21%), and its energies to free an H atom 0.48 eV too high (18%). Some of the measured barriers count from H₂ dissolved in the oxide, which could move that first error by 0.1 eV (6%) either way. Those are all in Si, SiGe, SiC or SiO₂, and no other material's, passivant's or step's energy was checked."], "members": [{"member": "0%: a dangling bond on Si, backed by two O and one Si, with Si", "note": "In HSE06 and r²SCAN the H that is given off ends bonded to Si113, and not as a free atom. In HSE06 and r²SCAN the program warned that an end may lie above its minimum, which would make the barrier from it too low. In HSE06 the path passes a well of at least 0.47 eV, so it is more than one step, and only one of its tops was climbed. In HSE06 the path dips at least 0.41 eV under its start on that side of the top, so the barrier from that dip is higher. In r²SCAN the path passes a well of at least 0.43 eV, so it is more than one step, and only one of its tops was climbed. In r²SCAN the path dips at least 0.34 eV under its start on that side of the top, so the barrier from that dip is higher.", "HSE06": 0.43, "HISS": 0.48, "LC-ωPBE": 0.57, "r²SCAN": 0.14, "r²SCAN+rVV10": -0.05, "RPBE": 0.85}, {"member": "25%: a dangling bond on Si, backed by two O and one Si, with Si₀.₇₅Ge₀.₂₅", "note": "In HSE06 and r²SCAN the H that is given off ends bonded to Si113, and not as a free atom. In HSE06 and r²SCAN the program warned that an end may lie above its minimum, which would make the barrier from it too low. In HSE06 the path passes a well of at least 0.40 eV, so it is more than one step, and only one of its tops was climbed. In HSE06 the path dips at least 0.34 eV under its start on that side of the top, so the barrier from that dip is higher. In r²SCAN the path passes a well of at least 0.34 eV, so it is more than one step, and only one of its tops was climbed. In r²SCAN the path dips at least 0.23 eV under its start on that side of the top, so the barrier from that dip is higher.", "HSE06": 0.39, "HISS": 0.43, "LC-ωPBE": 0.52, "r²SCAN": 0.1, "r²SCAN+rVV10": -0.1, "RPBE": 0.81}], "agreement": {"margin": 0.05, "all methods": {"on_each_member's_sign": {"agree": 0, "disagree": 1, "too_close_to_tell": 1}, "on_each_pair's_order": {"agree": 0, "disagree": 0, "too_close_to_tell": 1}}, "HISS against HSE06": {"on_each_member's_sign": {"agree": 2, "disagree": 0}, "on_each_pair's_order": {"agree": 0, "disagree": 0, "too_close_to_tell": 1}, "mean_difference": 0.045, "mean_absolute_difference_as_percent_of_the_mean_size": 11.0, "mean_absolute_difference_in_changes_between_members_as_percent_of_their_mean_size": null}, "LC-ωPBE against HSE06": {"on_each_member's_sign": {"agree": 2, "disagree": 0}, "on_each_pair's_order": {"agree": 0, "disagree": 0, "too_close_to_tell": 1}, "mean_difference": 0.135, "mean_absolute_difference_as_percent_of_the_mean_size": 32.9, "mean_absolute_difference_in_changes_between_members_as_percent_of_their_mean_size": null}, "r²SCAN against HSE06": {"on_each_member's_sign": {"agree": 2, "disagree": 0}, "on_each_pair's_order": {"agree": 0, "disagree": 0, "too_close_to_tell": 1}, "mean_difference": -0.29, "mean_absolute_difference_as_percent_of_the_mean_size": 70.7, "mean_absolute_difference_in_changes_between_members_as_percent_of_their_mean_size": null}, "r²SCAN+rVV10 against HSE06": {"on_each_member's_sign": {"agree": 0, "disagree": 1, "too_close_to_tell": 1}, "on_each_pair's_order": {"agree": 0, "disagree": 0, "too_close_to_tell": 1}, "mean_difference": -0.485, "mean_absolute_difference_as_percent_of_the_mean_size": 118.3, "mean_absolute_difference_in_changes_between_members_as_percent_of_their_mean_size": null}, "RPBE against HSE06": {"on_each_member's_sign": {"agree": 2, "disagree": 0}, "on_each_pair's_order": {"agree": 0, "disagree": 0, "too_close_to_tell": 1}, "mean_difference": 0.42, "mean_absolute_difference_as_percent_of_the_mean_size": 102.4, "mean_absolute_difference_in_changes_between_members_as_percent_of_their_mean_size": null}}}]}